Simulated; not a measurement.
{"formula": "FeRuSb6", "space_group": "C2/m", "property": "relaxed structure and formation energy", "method": {"name": "r²SCAN+rVV10", "program": "dft"}, "notes": ["A learned potential took the relaxation's first steps, and DFT finished it. No distortion of lower symmetry was looked for, except any that an order of spins or orbitals brings, so the crystal may be unstable against one.", "The values with spin–orbit coupling rest on a further run, with no atom moved and the spins started along c. All the others leave it out.", "The hull is built from a list of measured and predicted phases of these elements, in the same method. Most of those were relaxed by a learned potential and then loosely by DFT, which in a few left the potential's cell as it was.", "In our tests the cohesive energies of 22 transition metals missed by 0.4 eV per atom on average, and a compound carries its elements' errors in proportion.", "A label such as Sb1 counts that element's sites, in the structure's order.", "Our list of phases has no other structure of this formula, so none was compared.", "r²SCAN puts the magnetic metals Cr, Fe and Co too low in energy beside many of their compounds, so one that has been made can seem unstable, most of all where that element is among its competing phases. In our tests, the formation energies of CoSb, Co₂P, Zr₂Co, HfCo₂, FeGe, FeSi and Cr₃Si lay about 0.1 to 0.2 eV per atom above measured ones, but those of Pt's alloys with Cr or Fe (CrPt₃, FePt, FePt₃ and Fe₃Pt) lay about as far below.", "r²SCAN+rVV10 can give a metal moments that are too large, or that the real one lacks, and can choose the wrong order."], "caution": "Some of these results are doubtful; see the notes after them.", "structure": {"cell": {"a": 13.129, "b": 9.268, "c": 9.286, "beta": 135.12}, "sites": [["Fe", "4e", 0.25, 0.25, 0], ["Ru", "4f", 0.25, 0.25, 0.5], ["Sb", "4i", 0.1661, 0, 0.3203], ["Sb", "4i", 0.1588, 0, 0.0036], ["Sb", "8j", -0.0004, 0.3448, 0.8382], ["Sb", "8j", 0.1558, 0.1612, 0.6546]], "relaxed_in": "r²SCAN+rVV10", "before_relaxation": {"source": "a calculated one from the Alexandria database", "space_group": "C2/m", "cell": {"a": 13.138, "b": 9.301, "c": 9.298, "beta": 134.94}, "sites": [["Fe", "4e", 0.25, 0.25, 0], ["Ru", "4f", 0.25, 0.25, 0.5], ["Sb", "4i", 0.1629, 0, 0.3186], ["Sb", "4i", 0.167, 0, 0.0071], ["Sb", "8j", 0.004, 0.3421, 0.8398], ["Sb", "8j", 0.1578, 0.165, 0.6614]]}}, "values": {"formation_energy_eV_per_atom": -0.073, "energy_above_hull_meV_per_atom": 38, "cohesive_energy_eV_per_atom": 3.62, "band_gap_eV": 0.0, "states_at_fermi_level_per_eV_per_atom": 0.18, "unenhanced_sommerfeld_coefficient_mJ_per_K2_per_mol_of_atoms": 0.42, "density_g_per_cm3": 7.39, "volume_Å3_per_atom": 24.92, "magnetic_order": "antiferromagnetic", "kind_of_order_is_decided_in_this_method": true, "net_moment_μB_per_formula_unit": 0.0, "formation_energy_with_spin_orbit_eV_per_atom": -0.071, "band_gap_with_spin_orbit_eV": 0.0, "states_at_fermi_level_with_spin_orbit_per_eV_per_atom": 0.19, "dimensions_of_bonding": 3, "is_polar": false, "nearest_neighbours_Å": {"Ru–Sb": 2.6, "Fe–Sb": 2.62}, "neighbours": {"Fe": "6 Sb at 2.62 Å [octahedron, angles 85 to 95°]", "Ru": "6 Sb (4 at 2.60 and 2 at 2.61 Å) [octahedron, angles 85 to 95°]", "Sb1": "2 Ru at 2.60 Å (126° apart) and 2 Sb at 2.87 and 3.01 Å", "Sb2": "2 Fe at 2.62 Å and 2 Sb at 2.87 and 3.01 Å", "Sb3": "1 Ru at 2.61 Å, 1 Fe at 2.62 Å and 2 Sb at 2.88 and 3.00 Å", "Sb4": "1 Ru at 2.60 Å, 1 Fe at 2.62 Å and 2 Sb at 2.89 and 2.99 Å"}, "lowest_mixture_of_other_formulas": [{"formula": "Sb", "share_of_atoms": 0.5}, {"formula": "RuSb2", "space_group": "Pnnm", "share_of_atoms": 0.375, "formation_energy_eV_per_atom": -0.296, "structure_is_from": "the Materials Project"}, {"formula": "Fe", "share_of_atoms": 0.125}], "energy_above_that_mixture_meV_per_atom": 38}, "notes_on_the_results": {"notes": ["The states at the Fermi level are averaged over about 0.1 eV. Its bands overlap so little that this average may be what gives it most of them, so they and the Sommerfeld coefficient are only rough.", "The formation energy is relative to ferromagnetic bcc Fe, hcp Ru and rhombohedral Sb.", "It has no gap, as the valence and conduction bands overlap, by at least 0.09 eV.", "With spin–orbit coupling it has no gap, as the valence and conduction bands overlap by at least 0.08 eV. Without it there is none, as they overlap by at least 0.09 eV. The two overlaps come from different k-points, so a change in them needn't all be the coupling's.", "Its bands, in r²SCAN+rVV10, touch or overlap only slightly, and that functional can close a real gap."], "on_the_method": {"known_error": "On compounds with a large volume per atom in our tests, it missed measured formation enthalpies by 0.06 eV per atom and volumes by 1.7% on average. Its competing phases and elements may have used any of our builds. Put on one zero, their energies agreed within 0.13 meV per atom in nine of ten, but about one magnetic run in fifty ended in another state."}}, "run_times": {"relaxation_and_ground_state": ["The learned potential PET-OMat, first guess at the structure, which DFT may not use (16 atoms): 10 s on 4 vCPUs (AMD EPYC).", "r²SCAN+rVV10 single point, 22 runs: from 11 s (16 atoms, 3×3×3 k-mesh, spin-polarised) to 4.8 min (32 atoms, 72 k-points, spin-polarised, light settings) on 16 vCPUs, summing to 21 min.", "r²SCAN+rVV10 relaxation, 2 runs (spin-polarised, 6 steps): 55 s (16 atoms, 105 k-points) and 1.9 min (32 atoms, 54 k-points) on 16 vCPUs (AMD EPYC).", "r²SCAN+rVV10 single point with band energies, 3 runs (32 atoms, 108 k-points, spin-polarised): from 2.3 min (bands at 65 k-points) to 4.0 min (bands at 76 k-points) on 16 vCPUs (AMD EPYC), summing to 10 min.", "r²SCAN+rVV10 single point with density of states (32 atoms, 36 k-points, 288-point k-mesh for the density of states, spin-polarised): 98 s on 16 vCPUs (AMD EPYC).", "r²SCAN+rVV10+SOC single point with density of states (32 atoms, 36 k-points, 288-point k-mesh for the density of states): 8.1 min on 16 vCPUs (AMD EPYC).", "r²SCAN+rVV10+SOC single point with band energies (32 atoms, 36 k-points, bands at 14 k-points): 6.2 min on 16 vCPUs (AMD EPYC).", "Together these used 13 vCPU-hours."]}}